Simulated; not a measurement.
{"formula": "Rb4SrMn3F12", "space_group": "Im-3m", "property": "relaxed structure and formation energy", "method": {"name": "r²SCAN+U (U = 1.7 eV on Mn)", "program": "dft", "known_error": "On oxides and halides with a U in our tests, it missed measured formation enthalpies by 0.03 eV per atom and volumes by 1% on average. Its competing phases and elements may have used any of our builds. Put on one zero, their energies agreed within 0.13 meV per atom in nine of ten, but about one magnetic run in fifty ended in another state."}, "notes": ["A learned potential took the relaxation's first steps, and DFT finished it. No distortion of lower symmetry was looked for, except any that an order of spins or orbitals brings, so the crystal may be unstable against one.", "The hull is built from a list of measured and predicted phases of these elements, in the same method. Most of those were relaxed by a learned potential and then loosely by DFT, which in a few left the potential's cell as it was.", "The energies of the metals with a U, and of O₂, F₂ and Cl₂, each have a shift that is fitted to measured formation enthalpies.", "In our tests on fluorides of Cr and Co, the method favoured the metal's higher valence by about 0.2 eV per metal atom, which bears on the energy above the hull.", "A label such as F1 counts that element's sites, in the structure's order.", "The formation energy is relative to bcc Rb, fcc Sr (ferromagnetic in r²SCAN, unlike the real metal; the moments lower that metal by about 8 meV per Sr atom), Mn's fitted energy and F₂'s fitted energy.", "Our list of phases has no other structure of this formula, so none was compared.", "In our tests on five chlorides and bromides, the gap in r²SCAN with a U was up to 1.5 eV too narrow. We have tested no fluoride, whose gap may be several eV too narrow.", "r²SCAN+U can choose the wrong magnetic order, or give one to a crystal that really has none."], "structure": {"cell": {"a": 8.725}, "sites": [["Rb", "8c", 0.25, 0.25, 0.25], ["Sr", "2a", 0, 0, 0], ["Mn", "6b", 0, 0.5, 0.5], ["F", "12d", 0.25, 0, 0.5], ["F", "12e", 0.2661, 0, 0]], "relaxed_in": "r²SCAN+U (U = 1.7 eV on Mn)", "before_relaxation": {"source": "a calculated one from the Alexandria database", "space_group": "Im-3m", "cell": {"a": 8.856}, "sites": [["Rb", "8c", 0.25, 0.25, 0.25], ["Sr", "2a", 0, 0, 0], ["Mn", "6b", 0, 0.5, 0.5], ["F", "12d", 0.25, 0, 0.5], ["F", "12e", 0.2656, 0, 0]]}}, "values": {"formation_energy_eV_per_atom": -3.179, "energy_above_hull_meV_per_atom": 33, "band_gap_eV": 3.96, "density_g_per_cm3": 4.11, "volume_Å3_per_atom": 16.61, "magnetic_order": "antiferromagnetic", "kind_of_order_is_decided_in_this_method": true, "net_moment_μB_per_formula_unit": 0.0, "dimensions_of_bonding": 3, "is_polar": false, "nearest_neighbours_Å": {"Mn–F": 2.04, "Sr–F": 2.32, "Rb–F": 3.08}, "neighbours": {"Rb": "12 F (6 at 3.08 and 6 at 3.09 Å) [RbF₁₂ cuboctahedron]", "Sr": "6 F at 2.32 Å [SrF₆ octahedron]", "Mn": "6 F (2 at 2.04 and 4 at 2.18 Å) [MnF₆ octahedron]", "F1": "2 Mn at 2.18 Å (180° apart) and 4 Rb at 3.08 Å", "F2": "1 Mn at 2.04 Å, 1 Sr at 2.32 Å and 4 Rb at 3.09 Å"}, "shortest_distances_of_other_pairs_Å": {"Rb–Sr": 3.78, "Rb–Mn": 3.78}, "lowest_mixture_of_other_formulas": [{"formula": "Rb4Mn3F10", "space_group": "I4/mmm", "share_of_atoms": 0.85, "formation_energy_eV_per_atom": -3.028, "structure_is_from": "Alexandria"}, {"formula": "SrF2", "space_group": "Fm-3m", "share_of_atoms": 0.15, "formation_energy_eV_per_atom": -4.254, "structure_is_from": "the Materials Project"}], "energy_above_that_mixture_meV_per_atom": 33}, "notes_on_the_results": {"notes": ["Through its 6 F, Sr shares corners with 6 Mn. Through its 6 F, Mn shares corners with 2 Sr and 4 Mn (Mn–F–Mn 180°). That count leaves out Rb.", "Occupations of the d shells' natural orbitals, out of 1 for each spin, with U = 1.7 eV on Mn: Mn, majority 1.00 × 3, 0.99 × 2 and minority 0.08, 0.06, 0.03 × 2, 0.02.", "Whether the band gap is direct is left open, since the calculated cell, of 40 atoms, is nearly 8 copies of a smaller one, whose bands it folds together."]}, "run_times": {"relaxation_and_ground_state": ["The learned potential PET-OMat, first guess at the structure, which DFT may not use (20 atoms): 7 s on 4 vCPUs (Intel Xeon).", "r²SCAN+U single point, 8 runs (spin-polarised): from 12 s (20 atoms, 3×3×3 k-mesh, light settings) to 40 s (40 atoms, 16 k-points, light settings) on 4 vCPUs, summing to 3.0 min.", "r²SCAN+U single point (40 atoms, 54 k-points, spin-polarised): 19 s on 16 vCPUs (Intel Xeon).", "r²SCAN+U relaxation (20 atoms, 3×3×3 k-mesh, spin-polarised, 5 steps): 27 s on 4 vCPUs (Intel Xeon).", "r²SCAN+U single point with band energies, 2 runs (40 atoms, 54 k-points, spin-polarised): 44 s (bands at 16 k-points) and 47 s (bands at 26 k-points) on 16 vCPUs (Intel Xeon).", "Together these used 44 vCPU-minutes."]}}